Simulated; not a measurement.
{"formula": "RbHI3", "space_group": "C2/m", "property": "relaxed structure and formation energy", "method": {"name": "r²SCAN+rVV10", "program": "our DFT code"}, "notes": ["DFT took every step of the relaxation. No distortion of lower symmetry was looked for, except any that an order of spins or orbitals brings, so the crystal may be unstable against one.", "The values with spin–orbit coupling rest on a further run, with no atom moved. All the others leave it out. In our tests on six compounds, our DFT code and VASP differed by 0.01 eV per atom on average in the coupling's effect on the formation energy.", "The hull is built from a list of measured and predicted phases of these elements, in the same method. Most of those were relaxed by a learned potential and then loosely by DFT, which in a few left the potential's cell as it was.", "The formation energy leaves out zero-point energy, which matters with so much hydrogen.", "A label such as I1 counts that element's sites, in the structure's order.", "The formation energy is relative to bcc Rb, H₂ molecules and solid I₂.", "The gap of a halide in r²SCAN+rVV10 is typically 25 to 35% too narrow, by our tests.", "With spin–orbit coupling a gap in r²SCAN+rVV10 is usually too narrow, so it needn't be nearer the real one than the gap without."], "caution": "Some of these results are doubtful; see the notes after them.", "values": {"formation_energy_eV_per_atom": -0.643, "energy_above_hull_meV_per_atom": 82, "cohesive_energy_eV_per_atom": 2.15, "band_gap_eV": 1.86, "gap_is_direct": false, "least_direct_gap_eV": 1.94, "density_g_per_cm3": 3.65, "volume_Å3_per_atom": 42.51, "magnetic_order": "none", "formation_energy_with_spin_orbit_eV_per_atom": -0.632, "band_gap_with_spin_orbit_eV": 1.74, "least_direct_gap_with_spin_orbit_eV": 1.83, "dimensions_of_bonding": 3, "is_polar": false, "nearest_neighbours_Å": {"H–I": 1.69, "I–I": 2.84, "Rb–I": 3.63}, "neighbours": {"Rb": "8 I at 3.63 to 3.91 Å", "H": "1 I at 1.69 Å, facing 1 I at 2.28 Å (I–H···I 167°)", "I1": "1 H at 1.69 Å and 2 Rb at 3.63 and 3.91 Å (Rb–I–Rb 118°)", "I2": "1 H at 2.28 Å (bonded to another atom), 1 I at 3.30 Å and 3 Rb (2 at 3.71 and 1 at 3.78 Å)", "I3": "2 I at 2.84 and 3.30 Å (169° apart) and 3 Rb (1 at 3.66 and 2 at 3.74 Å)"}, "lowest_mixture_of_other_formulas": [{"formula": "RbI3", "space_group": "Pnma", "share_of_atoms": 0.8, "formation_energy_eV_per_atom": -0.905, "structure_is_from": "the Materials Project"}, {"formula": "H2", "space_group": "I4/mmm", "share_of_atoms": 0.2, "formation_energy_eV_per_atom": -0.004, "structure_is_from": "the Materials Project"}], "energy_above_that_mixture_meV_per_atom": 82, "lower_form_from_a_second_start": {"space_group": "P-1", "cell": {"a": 6.268, "b": 7.163, "c": 9.021, "alpha": 82.36, "beta": 89.29, "gamma": 71.92}, "sites": [["Rb", "2i", 0.2011, 0.124, 0.2115], ["H", "2i", 0.257, 0.9557, 0.6599], ["I", "2i", 0.1917, 0.1937, 0.7937], ["I", "2i", 0.2939, 0.6005, 0.0613], ["I", "2i", 0.3259, 0.7577, 0.5552]]}}, "structure": {"cell": {"a": 12.977, "b": 6.643, "c": 11.13, "beta": 117.63}, "sites": [["Rb", "4i", 0.1335, 0, 0.327], ["H", "4i", 0.2087, 0, 0.8812], ["I", "4i", 0.1421, 0, 0.9809], ["I", "4i", 0.2571, 0, 0.7088], ["I", "4i", 0.4407, 0, 0.5799]], "relaxed_in": "r²SCAN+rVV10", "before_relaxation": {"source": "a calculated one from the Alexandria database", "space_group": "P-1", "cell": {"a": 6.861, "b": 8.329, "c": 10.205, "alpha": 106.08, "beta": 91.49, "gamma": 112.33}, "sites": [["Rb", "2i", 0.1497, 0.3068, 0.315], ["H", "2i", 0.1237, 0.3365, 0.8266], ["I", "2i", 0.0032, 0.8119, 0.0844], ["I", "2i", 0.2708, 0.5187, 0.6975], ["I", "2i", 0.4256, 0.8561, 0.5602]]}}, "notes_on_the_results": {"notes": ["The crystal's relaxation began in space group P-1 with 10 atoms in the primitive cell, and ended within 0.03 Å of the higher symmetry of space group C2/m.", "Started from a learned potential's guess instead, DFT relaxes the crystal into another form, with space group P-1 and 38.14 Å³ per atom, which is 38 meV per atom lower.", "Neighbours in that form: Rb has 9 I at 3.71 to 4.03 Å [2 more I at 4.73 to 4.74 Å]. H has 1 I at 1.75 Å, and faces 1 I at 2.15 Å (I–H···I 177°). I1 has 1 H at 2.15 Å on another atom, 1 I at 3.28 Å and 3 Rb (1 at 3.73, 1 at 3.78 and 1 at 3.84 Å). I2 has 2 I at 2.83 and 3.28 Å (176° apart) and 3 Rb (1 at 3.72, 1 at 3.83 and 1 at 4.03 Å). I3 has 1 H at 1.75 Å and 3 Rb (1 at 3.71, 1 at 3.82 and 1 at 4.02 Å).", "The other values and the later notes are of the crystal, and not of that form.", "Another structure of this formula, one from Alexandria in space group P-1, lies 38 meV per atom below the crystal. That structure has a formation energy of −0.681 eV per atom and 38.2 Å³ per atom, and is listed with 10 atoms in its primitive cell. On its own mesh of k-points, that structure's gap is 2.1 eV in r²SCAN+rVV10.", "No moments survive from a start with parallel spins.", "The band gap is indirect, from the zone-boundary point k = (0, 0, 0.5) to the zone-boundary point k = (1, 0, −0.5). The least direct gap lies at the zone-boundary point k = (0, 0, 0.5). Here k is in the reciprocal axes of the conventional cell."], "on_the_method": {"known_error": "On compounds with a large volume per atom in our tests, it missed measured formation enthalpies by 0.06 eV per atom and volumes by 1.7% on average. Its competing phases and elements may have used any of our builds. Put on one zero, their energies agreed within 0.13 meV per atom in nine of ten, but about one magnetic run in fifty ended in another state."}}, "run_times": {"relaxation_and_ground_state": ["The learned potential PET-MAD, first guess at the structure, which DFT may not use (10 atoms): 11 s on 4 vCPUs (Intel Xeon).", "Our DFT code, r²SCAN+rVV10 single point, 2 runs (10 atoms, 24 k-points, spin-polarised): 13 s each on 16 vCPUs (Intel Xeon).", "Our DFT code, r²SCAN+rVV10 single point (10 atoms, 18 k-points): 10 s on 4 vCPUs (Intel Xeon).", "Our DFT code, r²SCAN+rVV10 relaxation, 7 runs (10 atoms): from 6 s (18 k-points, 2 steps) to 33 s (18 k-points, 15 steps) on 16 vCPUs (Intel Xeon), summing to 2.2 min.", "Our DFT code, r²SCAN+rVV10 single point with band energies, 2 runs (10 atoms, 24 k-points): 11 s (bands at 29 k-points) and 18 s (bands at 115 k-points) on 16 vCPUs (Intel Xeon).", "Our DFT code, r²SCAN+rVV10+SOC single point with band energies, 2 runs (10 atoms, 18 k-points): 11 s (bands at 14 k-points) and 15 s (with a search for the band edges over many further k-points) on 16 vCPUs (Intel Xeon).", "Together these used 58 vCPU-minutes."]}}